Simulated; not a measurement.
{"formula": "C8H24Cl4N2Pb", "space_group": "Cmc2_1", "property": "surface energy and band edges", "of": {"face": "(1 1 1)", "terminations": ["H (out of H4Cl2), with 2 H (out of 3 H) at 0.60 Å, 2 C (out of PbC2) at 1.07 Å, 3 H (out of H3Cl2) at 1.49 Å and H at 1.68 Å beneath it as cut", "2 Cl (out of H3Cl2), with Cl at 0.26 Å, Pb (out of PbC2) at 0.48 Å, Pb at 0.62 Å, H (out of 3 H) at 0.95 Å, Cl at 1.14 Å, H at 1.29 Å, H3Cl2 (out of H4Cl2) at 1.44 Å and CNH4 at 1.91 Å beneath it as cut"]}, "method": {"name": "r²SCAN+rVV10 on a slab", "program": "dft"}, "notes": ["The cut isn't flat, but goes round some atoms.", "The cut breaks 1.3 Pb–Cl (2.86 to 2.90 Å) bonds per nm², besides 2.6 H–Cl (2.18 to 2.61 Å) contacts, for the two new faces together.", "The slab's two sides differ, so its energy and stress are their means, and any pair of numbers is in the order of the terminations.", "The slab is bare and stoichiometric. A learned potential (PET-OMat) chose its cut.", "The values leave out spin–orbit coupling.", "The remaining notes are on the crystal's structure and ground state.", "Without spin–orbit coupling, the gap in r²SCAN+rVV10 of a halide of Tl or Pb is typically about 10% too narrow.", "With spin–orbit coupling a gap in r²SCAN+rVV10 is usually too narrow, so it needn't be nearer the real one than the gap without."], "caution": "Some of these results are doubtful; see the notes after them.", "values": {"mean_surface_energy_J_per_m2": null, "ionisation_energy_eV": null, "electron_affinity_eV": null}, "structure": {"cell": {"a": 27.25, "b": 7.938, "c": 7.722}, "sites": [["N", "8b", 0.0874, 0.1628, -0.0041], ["H", "8b", 0.0503, 0.1766, 0.0081], ["H", "8b", 0.0959, 0.1826, 0.8664], ["H", "8b", 0.0959, 0.0393, 0.0276], ["H", "8b", 0.1021, 0.259, 0.2428], ["H", "8b", 0.1011, 0.4108, 0.0745], ["H", "8b", 0.1789, 0.1349, 0.1116], ["H", "8b", 0.1786, 0.2958, 0.9549], ["H", "8b", 0.1867, 0.3482, 0.3462], ["H", "8b", 0.1844, 0.511, 0.1923], ["H", "8b", 0.228, 0.0553, 0.7779], ["H", "8b", 0.2378, 0.0958, 0.5557], ["H", "8b", 0.236, 0.2636, 0.7045], ["Pb", "4a", 0, 0.2629, 0.567], ["C", "8b", 0.1135, 0.2848, 0.1099], ["C", "8b", 0.1684, 0.2664, 0.0888], ["C", "8b", 0.1965, 0.3808, 0.2127], ["C", "8b", 0.2516, 0.3662, 0.1867], ["Cl", "4a", 0, 0.0475, 0.2637], ["Cl", "4a", 0, 0.4169, 0.8975], ["Cl", "8b", 0.1058, 0.2255, 0.5939]], "relaxed_in": "r²SCAN+rVV10", "starting_structure": "a measured one from the Crystallography Open Database", "slab": {"atoms": 234, "thickness_A": 16.3, "surface_cell": {"a": 11.07, "b": 14.19, "gamma": 101.6}}}, "ground_state": {"method": "r²SCAN+rVV10", "program": "dft", "energy_above_hull_meV_per_atom": 46, "magnetic_order": "none"}, "notes_on_the_results": {"notes": ["As cut, the slab has an electric field inside, from a polar cut or from charge that passes between its sides, and it wasn't relaxed. Another termination of this face needn't have one. Such a field tilts a slab's levels, and makes its energy depend on its thickness. So its figures are unreliable, and none is given as a value."], "on_the_method": {"known_error": "None applies, since it gives no value."}}, "run_times": {"this_property": ["The learned potential PET-OMat, first guess at the structure, which DFT may not use (78 atoms): 22 s on 4 vCPUs (Intel Xeon).", "The learned potential PET-OMat, screening and relaxations of candidate slabs, 8 runs: from 8 s (at most 128 atoms) to 28 min (at most 200 atoms, 5 faces) on 16 vCPUs, summing to 67 min.", "r²SCAN+rVV10 relaxation in a fixed cell, 4 runs (cell with vacuum): from 58 s (156 atoms, 9 k-points, 7 steps) to 3.6 min (234 atoms, 6 k-points, 13 steps) on 16 vCPUs, summing to 7.6 min.", "r²SCAN+rVV10 single point, 15 runs: from 8 s (78 atoms, 4 k-points, cell with vacuum) to 7.1 min (234 atoms, 28 k-points, cell with vacuum) on 16 vCPUs, summing to 19 min.", "r²SCAN+rVV10 single point with band energies, 4 runs: from 12 s (78 atoms, 9 k-points, bands at 1 k-point) to 4.5 min (234 atoms, 6 k-points, bands at 14 k-points, cell with vacuum) on 16 vCPUs, summing to 6.0 min.", "HSE06 single point with band energies (78 atoms, 9 k-points, bands at 3 k-points): 60 s on 32 vCPUs (Intel Xeon).", "HSE06 single point, 2 runs (cell with vacuum): 39 s (78 atoms, 4 k-points) and 84 s (156 atoms, 2 k-points) on 16 vCPUs (AMD EPYC).", "Together these used 28 vCPU-hours.", "These runs were for 5 cuts of its faces together."]}}